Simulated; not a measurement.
{"series": "recombinative desorption, as the top layers change (reaction: Cl* + H* → HCl(g); crystal: Ge; face: (001)-2×1; cover of the other sites: H; site: two neighbouring top atoms that aren't dimerised, of which only the first reacts)", "what_changes": "the top layers", "about": "These values are gathered from the members' own records, and the series may have further members that aren't given here. A pair of members is compared in the methods that have both. The methods disagree on it if two put it in opposite orders, each by more than any stated margin, and it's otherwise too close to tell if one is within that margin. Signs are counted likewise. A percentage is null where the mean size is within the margin. Agreement between methods doesn't show that they're right.", "quantities": [{"quantity": "the barrier from the lowest earlier minimum on the surface to the saddle, in eV", "methods_and_checks": ["Plane-wave PAW DFT on slabs in the DFT code, with no zero-point terms. A learned potential proposed the structures, r²SCAN+rVV10 converged them, and any other method is a single point on those. This sort of step missed our check against measurements. Against 6 measured barriers to the desorption of H₂ from Si, Ge and diamond, and of HCl and HBr from Ge, with zero-point terms added and the lowest of our mechanisms for each, r²SCAN+rVV10 was off by 0.33 eV on average (15% of their mean size), and too high in 4. On the same structures the error was 0.34 eV (15%) in HSE06-D3(BJ), 0.43 eV (19%) in rev-vdW-DF2, 0.49 eV (21%) in RPBE. Of 8 differences over 0.3 eV between those cases, r²SCAN+rVV10 had the right sign in 8, and was off by 0.63 eV (39%) on average. Most of the references rest on desorption peaks with an assumed prefactor, and are uncertain by about 15%. The largest misses, on diamond, are each for one mechanism. RPBE has no dispersion term, so can put a state that dispersion binds, as it does a large adsorbed molecule, far too high. The methods' agreement is therefore also counted without it. A value “on a cluster” is a hybrid's on the slab, corrected to the named method on a cluster that is cut from it, and so isn't independent of that hybrid's."], "members": [{"member": "the crystal's own, with both atoms from the first of two neighbouring top atoms that aren't dimerised (GeH–Cl and GeH–H)", "r²SCAN+rVV10": 1.91, "CCSD(T) on a cluster": 2.18, "HSE06-D3(BJ)": 2.0, "rev-vdW-DF2": 1.66, "RPBE": 1.62, "ωB97M-V": 2.22}, {"member": "with its top layer of Si, with both atoms from the first of two neighbouring top atoms that aren't dimerised (SiH–Cl and SiH–H)", "r²SCAN+rVV10": 2.74, "CCSD(T) on a cluster": 2.88, "HSE06-D3(BJ)": 2.74, "rev-vdW-DF2": 2.45, "RPBE": 2.37, "ωB97M-V on a cluster": 2.9}], "agreement": {"margin": 0.03, "all methods but CCSD(T) on a cluster and RPBE and ωB97M-V on a cluster": {"on_each_member's_sign": {"agree": 2, "disagree": 0}, "on_each_pair's_order": {"agree": 1, "disagree": 0}}, "all methods": {"on_each_member's_sign": {"agree": 2, "disagree": 0}, "on_each_pair's_order": {"agree": 1, "disagree": 0}}, "HSE06-D3(BJ) against r²SCAN+rVV10": {"on_each_member's_sign": {"agree": 2, "disagree": 0}, "on_each_pair's_order": {"agree": 1, "disagree": 0}, "mean_difference": 0.045, "mean_absolute_difference_as_percent_of_the_mean_size": 1.9, "mean_absolute_difference_in_changes_between_members_as_percent_of_their_mean_size": 10.8}, "rev-vdW-DF2 against r²SCAN+rVV10": {"on_each_member's_sign": {"agree": 2, "disagree": 0}, "on_each_pair's_order": {"agree": 1, "disagree": 0}, "mean_difference": -0.27, "mean_absolute_difference_as_percent_of_the_mean_size": 11.6, "mean_absolute_difference_in_changes_between_members_as_percent_of_their_mean_size": 4.8}, "CCSD(T) on a cluster against r²SCAN+rVV10": {"on_each_member's_sign": {"agree": 2, "disagree": 0}, "on_each_pair's_order": {"agree": 1, "disagree": 0}, "mean_difference": 0.205, "mean_absolute_difference_as_percent_of_the_mean_size": 8.8, "mean_absolute_difference_in_changes_between_members_as_percent_of_their_mean_size": 15.7}, "RPBE against r²SCAN+rVV10": {"on_each_member's_sign": {"agree": 2, "disagree": 0}, "on_each_pair's_order": {"agree": 1, "disagree": 0}, "mean_difference": -0.33, "mean_absolute_difference_as_percent_of_the_mean_size": 14.2, "mean_absolute_difference_in_changes_between_members_as_percent_of_their_mean_size": 9.6}}}, {"quantity": "the largest rise on the whole way from the reactants to the products, any desorption included, in eV", "methods_and_checks": ["Plane-wave PAW DFT on slabs in the DFT code, with no zero-point terms. A learned potential proposed the structures, r²SCAN+rVV10 converged them, and any other method is a single point on those. This sort of step missed our check against measurements. Against 6 measured barriers to the desorption of H₂ from Si, Ge and diamond, and of HCl and HBr from Ge, with zero-point terms added and the lowest of our mechanisms for each, r²SCAN+rVV10 was off by 0.33 eV on average (15% of their mean size), and too high in 4. On the same structures the error was 0.34 eV (15%) in HSE06-D3(BJ), 0.43 eV (19%) in rev-vdW-DF2, 0.49 eV (21%) in RPBE. Of 8 differences over 0.3 eV between those cases, r²SCAN+rVV10 had the right sign in 8, and was off by 0.63 eV (39%) on average. Most of the references rest on desorption peaks with an assumed prefactor, and are uncertain by about 15%. The largest misses, on diamond, are each for one mechanism. RPBE has no dispersion term, so can put a state that dispersion binds, as it does a large adsorbed molecule, far too high. The methods' agreement is therefore also counted without it. A value “on a cluster” is a hybrid's on the slab, corrected to the named method on a cluster that is cut from it, and so isn't independent of that hybrid's."], "members": [{"member": "the crystal's own, with both atoms from the first of two neighbouring top atoms that aren't dimerised (GeH–Cl and GeH–H)", "r²SCAN+rVV10": 1.91, "CCSD(T) on a cluster": 2.18, "HSE06-D3(BJ)": 2.0, "rev-vdW-DF2": 1.66, "RPBE": 1.62, "ωB97M-V": 2.22}, {"member": "with its top layer of Si, with both atoms from the first of two neighbouring top atoms that aren't dimerised (SiH–Cl and SiH–H)", "r²SCAN+rVV10": 2.74, "CCSD(T) on a cluster": 2.88, "HSE06-D3(BJ)": 2.74, "rev-vdW-DF2": 2.45, "RPBE": 2.37, "ωB97M-V on a cluster": 2.9}], "agreement": {"margin": 0.03, "all methods but CCSD(T) on a cluster and RPBE and ωB97M-V on a cluster": {"on_each_member's_sign": {"agree": 2, "disagree": 0}, "on_each_pair's_order": {"agree": 1, "disagree": 0}}, "all methods": {"on_each_member's_sign": {"agree": 2, "disagree": 0}, "on_each_pair's_order": {"agree": 1, "disagree": 0}}, "HSE06-D3(BJ) against r²SCAN+rVV10": {"on_each_member's_sign": {"agree": 2, "disagree": 0}, "on_each_pair's_order": {"agree": 1, "disagree": 0}, "mean_difference": 0.045, "mean_absolute_difference_as_percent_of_the_mean_size": 1.9, "mean_absolute_difference_in_changes_between_members_as_percent_of_their_mean_size": 10.8}, "rev-vdW-DF2 against r²SCAN+rVV10": {"on_each_member's_sign": {"agree": 2, "disagree": 0}, "on_each_pair's_order": {"agree": 1, "disagree": 0}, "mean_difference": -0.27, "mean_absolute_difference_as_percent_of_the_mean_size": 11.6, "mean_absolute_difference_in_changes_between_members_as_percent_of_their_mean_size": 4.8}, "CCSD(T) on a cluster against r²SCAN+rVV10": {"on_each_member's_sign": {"agree": 2, "disagree": 0}, "on_each_pair's_order": {"agree": 1, "disagree": 0}, "mean_difference": 0.205, "mean_absolute_difference_as_percent_of_the_mean_size": 8.8, "mean_absolute_difference_in_changes_between_members_as_percent_of_their_mean_size": 15.7}, "RPBE against r²SCAN+rVV10": {"on_each_member's_sign": {"agree": 2, "disagree": 0}, "on_each_pair's_order": {"agree": 1, "disagree": 0}, "mean_difference": -0.33, "mean_absolute_difference_as_percent_of_the_mean_size": 14.2, "mean_absolute_difference_in_changes_between_members_as_percent_of_their_mean_size": 9.6}}}, {"quantity": "the reaction energy, in eV", "methods_and_checks": ["Plane-wave PAW DFT on slabs in the DFT code, with no zero-point terms. A learned potential proposed the structures, r²SCAN+rVV10 converged them, and any other method is a single point on those. This sort of step missed our check against measurements. Against 6 measured barriers to the desorption of H₂ from Si, Ge and diamond, and of HCl and HBr from Ge, with zero-point terms added and the lowest of our mechanisms for each, r²SCAN+rVV10 was off by 0.33 eV on average (15% of their mean size), and too high in 4. On the same structures the error was 0.34 eV (15%) in HSE06-D3(BJ), 0.43 eV (19%) in rev-vdW-DF2, 0.49 eV (21%) in RPBE. Of 8 differences over 0.3 eV between those cases, r²SCAN+rVV10 had the right sign in 8, and was off by 0.63 eV (39%) on average. Most of the references rest on desorption peaks with an assumed prefactor, and are uncertain by about 15%. The largest misses, on diamond, are each for one mechanism. RPBE has no dispersion term, so can put a state that dispersion binds, as it does a large adsorbed molecule, far too high. The methods' agreement is therefore also counted without it. A value “on a cluster” is a hybrid's on the slab, corrected to the named method on a cluster that is cut from it, and so isn't independent of that hybrid's."], "members": [{"member": "the crystal's own, with both atoms from the first of two neighbouring top atoms that aren't dimerised (GeH–Cl and GeH–H)", "r²SCAN+rVV10": 1.5, "CCSD(T) on a cluster": 1.62, "HSE06-D3(BJ)": 1.51, "rev-vdW-DF2": 1.18, "RPBE": 0.85, "ωB97M-V": 1.63}, {"member": "with its top layer of Si, with both atoms from the first of two neighbouring top atoms that aren't dimerised (SiH–Cl and SiH–H)", "r²SCAN+rVV10": 2.54, "CCSD(T) on a cluster": 2.54, "HSE06-D3(BJ)": 2.52, "rev-vdW-DF2": 2.24, "RPBE": 1.9, "ωB97M-V on a cluster": 2.56}], "agreement": {"margin": 0.03, "all methods but CCSD(T) on a cluster and RPBE and ωB97M-V on a cluster": {"on_each_member's_sign": {"agree": 2, "disagree": 0}, "on_each_pair's_order": {"agree": 1, "disagree": 0}}, "all methods": {"on_each_member's_sign": {"agree": 2, "disagree": 0}, "on_each_pair's_order": {"agree": 1, "disagree": 0}}, "HSE06-D3(BJ) against r²SCAN+rVV10": {"on_each_member's_sign": {"agree": 2, "disagree": 0}, "on_each_pair's_order": {"agree": 1, "disagree": 0}, "mean_difference": -0.005, "mean_absolute_difference_as_percent_of_the_mean_size": 0.7, "mean_absolute_difference_in_changes_between_members_as_percent_of_their_mean_size": 2.9}, "rev-vdW-DF2 against r²SCAN+rVV10": {"on_each_member's_sign": {"agree": 2, "disagree": 0}, "on_each_pair's_order": {"agree": 1, "disagree": 0}, "mean_difference": -0.31, "mean_absolute_difference_as_percent_of_the_mean_size": 15.3, "mean_absolute_difference_in_changes_between_members_as_percent_of_their_mean_size": 1.9}, "CCSD(T) on a cluster against r²SCAN+rVV10": {"on_each_member's_sign": {"agree": 2, "disagree": 0}, "on_each_pair's_order": {"agree": 1, "disagree": 0}, "mean_difference": 0.06, "mean_absolute_difference_as_percent_of_the_mean_size": 3.0, "mean_absolute_difference_in_changes_between_members_as_percent_of_their_mean_size": 11.5}, "RPBE against r²SCAN+rVV10": {"on_each_member's_sign": {"agree": 2, "disagree": 0}, "on_each_pair's_order": {"agree": 1, "disagree": 0}, "mean_difference": -0.645, "mean_absolute_difference_as_percent_of_the_mean_size": 31.9, "mean_absolute_difference_in_changes_between_members_as_percent_of_their_mean_size": 1.0}}}]}